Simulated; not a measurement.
{"formula": "LaNi5Si2", "space_group": "Immm", "property": "plasma frequency and Fermi velocity", "method": {"name": "r²SCAN", "program": "The DFT code and BoltzTraP2 26.3.1", "known_error": "In our tests on 28 metals, its plasma frequencies missed the measured ones by 13% in the median and were mostly too high, most of all in the magnets Fe and FeSn, at 1.7 and 2.6 times the measured."}, "notes": ["BoltzTraP2 interpolated the bands from 2044 irreducible k-points. The sums over the Fermi surface are at 300 K, without spin–orbit coupling. The plasma frequency is Drude's, unscreened. All electrons are taken to have one mean free path λ, which isn't calculated. Correlations that make electrons heavier are left out."], "values": {"plasma_frequency_eV": 3.15, "rms_fermi_velocity_1e5_m_per_s": 3.24, "resistivity_times_mean_free_path_1e-16_ohm_m2": 17.3, "lowest_plasma_frequency_eV": 2.57, "highest_plasma_frequency_eV": 3.45, "resistivity_times_mean_free_path_along_best_axis_1e-16_ohm_m2": 14.9, "resistivity_times_mean_free_path_along_worst_axis_1e-16_ohm_m2": 23.9}, "structure": {"cell": {"a": 3.667, "b": 6.532, "c": 9.27}, "sites": [["La", "2a", 0, 0, 0], ["Ni", "2d", 0.5, 0, 0.5], ["Ni", "8l", 0, 0.1862, 0.347], ["Si", "4j", 0.5, 0, 0.2615]], "relaxed_in": "r²SCAN", "starting_structure": "a calculated one from the Alexandria database"}, "ground_state": {"method": "r²SCAN", "program": "dft", "energy_above_hull_meV_per_atom": 59, "magnetic_order": "none"}, "notes_on_the_results": {"notes": ["The plasma frequency is 3.45 eV along a, 3.36 along b and 2.57 along c, with a root mean square of 3.15. On their own k-mesh, these sums have 0.50 states per eV and atom at the Fermi level.", "The resistivity times λ is 14.9 × 10⁻¹⁶ Ω m² along a, 15.4 along b and 23.9 along c, with a harmonic mean of 17.3."]}, "run_times": {"this_property": ["r²SCAN single point with band energies (8 atoms, 432 k-points, bands at 114 k-points): 21 s on 4 vCPUs (AMD EPYC).", "r²SCAN single point with band energies, 7 runs (8 atoms, 432 k-points): from 7 s (bands at 320 k-points) to 19 s (bands at 1,022 k-points) on 16 vCPUs (AMD EPYC), summing to 93 s.", "BoltzTraP2, band interpolation and Boltzmann transport, 4 runs (8 atoms, 6 bands): from 3 s (114 irreducible k-points) to 24 s (2,044 irreducible k-points) on 4 vCPUs (AMD EPYC), summing to 37 s.", "Together these used 29 vCPU-minutes."]}}